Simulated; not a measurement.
{"formula": "Rb2Li5B7O14", "space_group": "Ama2", "property": "relaxed structure and formation energy", "method": {"name": "r²SCAN", "program": "dft", "known_error": "On oxides and halides in our tests, it missed measured formation enthalpies by 0.07 eV per atom and volumes by 1% on average. Its competing phases and elements may have used any of our builds. Put on one zero, their energies agreed within 0.13 meV per atom in nine of ten, but about one magnetic run in fifty ended in another state."}, "notes": ["A learned potential took the relaxation's first steps, and DFT finished it. No distortion of lower symmetry was looked for, except any that an order of spins or orbitals brings, so the crystal may be unstable against one.", "The hull is built from a list of measured and predicted phases of these elements, in the same method. Most of those were relaxed by a learned potential and then loosely by DFT, which in a few left the potential's cell as it was.", "A label such as Li1 counts that element's sites, in the structure's order.", "The formation energy is relative to bcc Rb, bcc Li, α-rhombohedral B and O₂ molecules.", "Our list of phases has no other structure of this formula, so none was compared.", "The gap in r²SCAN is typically 20 to 30% too narrow, by our tests."], "values": {"formation_energy_eV_per_atom": -2.528, "energy_above_hull_meV_per_atom": 0, "cohesive_energy_eV_per_atom": 5.83, "band_gap_eV": 4.99, "gap_is_direct": false, "least_direct_gap_eV": 5.23, "density_g_per_cm3": 2.75, "volume_Å3_per_atom": 10.91, "magnetic_order": "none", "dimensions_of_bonding": 3, "is_polar": true, "nearest_neighbours_Å": {"B–O": 1.31, "Li–O": 1.87, "Rb–O": 2.93}, "neighbours": {"Rb": "10 O at 2.93 to 3.54 Å and 3 Li (1 at 3.32, 1 at 3.50 and 1 at 3.52 Å) [1 more O at 3.84 Å]", "Li1": "4 O (1 at 1.87, 1 at 1.93 and 2 at 1.94 Å) [LiO₄ tetrahedron, angles 102 to 116°]", "Li2": "5 O (4 at 1.91 to 1.94 and 1 at 2.55 Å) and 1 Li at 2.31 Å", "Li3": "6 O (4 at 1.93 to 2.12, 1 at 2.48 and 1 at 2.79 Å) and 5 Li at 2.63 to 2.84 Å [1 more O at 2.98 Å]", "B1, B2 and B3": "3 O at 1.31 to 1.42 Å", "B4": "4 O (1 at 1.45, 1 at 1.47 and 2 at 1.49 Å)", "O1": "1 B at 1.34 Å, 1 Li at 1.87 Å and 4 Rb (2 at 2.93 and 2 at 2.96 Å)", "O2": "2 B at 1.45 Å (118° apart), 1 Li at 1.93 Å and 2 Rb at 3.33 Å", "O3, O6 and O7": "2 B at 1.38 to 1.49 Å (123 to 134° apart), 1 Li at 1.94 to 1.95 Å and 1 Rb at 2.98 to 3.16 Å", "O4 and O5": "1 B at 1.31 to 1.35 Å, 4 Li (3 at 1.91 to 2.12 and 1 at 2.48 to 2.55 Å) and 1 Rb at 3.39 to 3.54 Å", "O8": "2 B at 1.39 and 1.47 Å (122° apart), 1 Li at 2.79 Å and 2 Rb at 3.06 and 3.07 Å"}, "shortest_distances_of_other_pairs_Å": {"Li–B": 2.56, "Rb–B": 3.21, "Rb–Rb": 3.92}, "lowest_mixture_of_other_formulas": [{"formula": "LiBO2", "space_group": "I-42d", "share_of_atoms": 0.714, "formation_energy_eV_per_atom": -2.562, "structure_is_from": "the Materials Project"}, {"formula": "RbBO2", "space_group": "R-3c", "share_of_atoms": 0.286, "formation_energy_eV_per_atom": -2.44, "structure_is_from": "the Materials Project"}], "energy_above_that_mixture_meV_per_atom": -1}, "measured": ["Measured at an unlisted temperature: a = 20.376 Å, b = 13.511 Å and c = 4.390 Å (Yang et al., CrystEngComm, 2012; COD 7208643). The relaxed volume is 1.1% larger. In the measured cell, the relaxed fractional coordinates put every atom within 0.16 Å of its measured place. One Li atom's 4 nearest O in the measured crystal lie at a mean of 2.05 Å, and in the relaxed one the same atoms lie at a mean of 1.98 Å. Either the calculation or the measurement may be at fault, since published coordinates are often much less sure than the cell.", "Measured: volume 10.79 Å³/atom (296 K, diffraction)."], "structure": {"cell": {"a": 20.637, "b": 13.455, "c": 4.399}, "sites": [["Rb", "8c", 0.1551, 0.1939, 0], ["Li", "4b", 0.25, 0.3364, 0.5039], ["Li", "8c", 0.0113, 0.084, 0.9859], ["Li", "8c", 0.0629, 0.4842, 0.9825], ["B", "4b", 0.25, 0.098, 0.4981], ["B", "8c", 0.0066, 0.1996, 0.5084], ["B", "8c", 0.1262, 0.4308, 0.5104], ["B", "8c", 0.1895, 0.4363, 0.0066], ["O", "4b", 0.25, 0.1974, 0.4957], ["O", "4b", 0.25, 0.3914, 0.9079], ["O", "8c", 0.0078, 0.2181, 0.8258], ["O", "8c", 0.0186, 0.1091, 0.4115], ["O", "8c", 0.072, 0.4784, 0.4198], ["O", "8c", 0.1334, 0.4049, 0.8172], ["O", "8c", 0.1758, 0.4013, 0.321], ["O", "8c", 0.1919, 0.0457, 0.4987]], "relaxed_in": "r²SCAN", "before_relaxation": {"source": "a measured one from the Crystallography Open Database", "space_group": "Ama2", "cell": {"a": 20.376, "b": 13.511, "c": 4.39}, "sites": [["Rb", "8c", 0.1538, 0.1872, 0], ["Li", "4b", 0.25, 0.3252, 0.4942], ["Li", "8c", 0.012, 0.085, 0.9862], ["Li", "8c", 0.0685, 0.4903, 0.9852], ["B", "4b", 0.25, 0.088, 0.5002], ["B", "8c", 0.0087, 0.2004, 0.5058], ["B", "8c", 0.1259, 0.4242, 0.5118], ["B", "8c", 0.1891, 0.426, 0.0075], ["O", "4b", 0.25, 0.1866, 0.4927], ["O", "4b", 0.25, 0.3813, 0.908], ["O", "8c", 0.0081, 0.2184, 0.8232], ["O", "8c", 0.025, 0.1132, 0.4097], ["O", "8c", 0.0732, 0.4768, 0.4229], ["O", "8c", 0.1324, 0.3969, 0.8166], ["O", "8c", 0.1746, 0.3912, 0.3197], ["O", "8c", 0.1912, 0.0357, 0.4991]]}}, "notes_on_the_results": {"notes": ["Through its 4 O, Li1 shares corners with 7 B. Through its 5 O, Li2 shares edges with 5 Li and 1 B, and corners with 2 Li (Li–O–Li 160°) and 4 B. Through its 6 O, Li3 shares edges with 5 Li and 2 B, and corners with 2 Li (Li–O–Li 169°) and 4 B. Through its 3 O, B1 shares corners with 3 Li and 2 B (B–O–B 122°). Through their 3 O, B2 and B3 each share an edge with 1 Li, and corners with 4 Li and 2 B (B–O–B 123 to 134°). Through its 4 O, B4 shares an edge with 1 Li, and corners with 2 Li and 4 B (B–O–B 118 to 128°). That count leaves out Rb.", "The relaxed crystal is itself among the listed phases, one from the Materials Project, and the Materials Project or the COD lists a sample in its space group.", "No moments survive from a start with parallel spins.", "The band gap is indirect, from the zone-boundary point k = (0, 0.5, 0.5) to Γ. The least direct gap lies at Γ. Here k is in the reciprocal axes of the conventional cell."]}, "run_times": {"relaxation_and_ground_state": ["The learned potential PET-MAD, first guess at the structure, which DFT may not use (56 atoms): 19 s on 4 vCPUs (AMD EPYC).", "r²SCAN single point, 2 runs (56 atoms): 25 s (24 k-points, spin-polarised) and 34 s (96 k-points) on 16 vCPUs (AMD EPYC).", "r²SCAN relaxation (56 atoms, 24 k-points, 9 steps): 29 s on 16 vCPUs (AMD EPYC).", "r²SCAN single point with band energies, 2 runs (56 atoms, 24 k-points): 16 s (bands at 15 k-points) and 37 s (bands at 43 k-points) on 16 vCPUs (AMD EPYC).", "Together these used 39 vCPU-minutes."]}}